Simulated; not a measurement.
{"formula": "RbKCo2Br6", "space_group": "C2/c", "property": "Bader charges", "method": {"name": "r²SCAN+U+rVV10 (U = 2.3 eV on Co), with Bader's analysis of the density", "program": "our DFT code", "known_error": "In our tests on over 100 crystals, our DFT code's and VASP's mean charges of an element differed by 0.01 e in the median, and by about 0.3 e at most, in perchlorates, where our DFT code's match a calculation with all the electrons."}, "notes": ["A Bader charge is not an oxidation state: in a salt it's usually smaller, and in an alloy it also counts how the atoms share the space.", "Our own script averages the atoms' charges, and gives any maximum of the density on a bond between two like atoms of a non-metal or metalloid to those atoms.", "The remaining notes are on the crystal's structure and ground state.", "In our tests on five chlorides and bromides, the gap in r²SCAN with a U was up to 1.5 eV too narrow.", "r²SCAN+U+rVV10 can choose the wrong magnetic order, or give one to a crystal that really has none."], "caution": "The crystal's structure or ground state is in some doubt; see the notes after the results.", "values": {"mean_charges_e": {"Rb": 0.86, "K": 0.83, "Co": 1.1, "Br": -0.65}, "mean_basin_volumes_Å3": {"Rb": 29.5, "K": 20.8, "Co": 14.4, "Br": 42.3}}, "structure": {"cell": {"a": 14.519, "b": 12.748, "c": 7.571, "beta": 105.9}, "sites": [["Rb", "4e", 0, 0.1816, 0.25], ["K", "4e", 0, 0.6083, 0.25], ["Co", "8f", 0.2123, 0.0864, 0.7448], ["Br", "8f", 0.1176, 0.4118, 0.1687], ["Br", "8f", 0.1593, 0.2585, 0.6498], ["Br", "8f", 0.1378, 0.039, -0.0051]], "relaxed_in": "r²SCAN+U+rVV10 (U = 2.3 eV on Co)", "starting_structure": "a calculated one from the Alexandria database"}, "ground_state": {"method": "r²SCAN+U+rVV10", "program": "our DFT code", "energy_above_hull_meV_per_atom": 47, "magnetic_order": "antiferromagnetic"}, "notes_on_the_results": {"notes": ["The remaining notes are on the crystal's structure and ground state.", "The crystal's relaxation moved far from the starting structure."]}, "run_times": {"this_property": ["Our DFT code, r²SCAN+U+rVV10 single point with Bader charges (20 atoms, 60 k-points, spin-polarised): 91 s on 16 vCPUs (Intel Xeon)."]}}